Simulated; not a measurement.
{"formula": "HoCoO3", "space_group": "Pnma", "property": "a lanthanide's 4f levels, the gap with them, and whether a valence holds", "method": {"name": "r²SCAN+U on the 4f shell, starting from the crystal as relaxed in r²SCAN+U (U = 2.3 eV on Co)", "program": "our DFT code", "settings": {"U": 5, "valence": 3}, "run_in": "r²SCAN+U, with Ho³⁺ and U = 5 eV", "in_general": "The crystal is recalculated, unmoved, with U on the 4f electrons, their spins usually parallel, without spin–orbit coupling or multiplets. Gaps are mostly too narrow: at U = 5 eV, EuO gets 0.3 eV in its measured cell, against 0.9 measured (Steeneken, arXiv:1203.6771), and less if relaxed without U. Trivalent ions' 4f levels lie too low against anions' states (empty ones by 1.5–2.5 eV in four oxides), widening Ce³⁺'s gaps. Our DFT code or VASP gives the states and their weights on the 4f shell, and our own scripts steer the shell to its valence and read the levels from those weights.", "caveats": ["This method tends to put a trivalent ion's 4f levels too low against an anion's states. At U = 5 eV, measured gaps put that error at 1.5 to 2.5 eV for the empty levels of four oxides. Filled levels seem at least as far off, and the error may be different beside other anions. The filled level here may really lie above the anion's states.", "The U of 5 eV was chosen here among published values, partly by the measured gaps of the lanthanides' sesquioxides, which may have included this crystal.", "Our PAW files hold the 4f electrons of Ho in the core, as those of a trivalent ion, so its 4f moments and levels are left out unless a method treats that shell by name."]}, "notes": ["Which orbitals are filled was chosen by a search in PBEsol+U, which doesn't prove that no filling is lower."], "structure": {"cell": {"a": 5.403, "b": 7.334, "c": 5.105}, "sites": [["Ho", "4c", 0.0714, 0.25, 0.4805], ["Co", "4a", 0, 0, 0], ["O", "4c", 0.4725, 0.25, 0.6], ["O", "8d", 0.1991, 0.5503, 0.6935]], "relaxed_in": "r²SCAN+U (U = 2.3 eV on Co)", "starting_structure": "a measured one from the Crystallography Open Database"}, "values": {"band_gap_with_the_4f_electrons_by_r²SCAN+U_in_eV": 1.92, "position_of_the_highest_filled_4f_level_by_r²SCAN+U_in_eV": -2.4, "position_of_the_lowest_empty_4f_level_by_r²SCAN+U_in_eV": 5.4, "whether_the_4f_shell_keeps_its_valence_in_r²SCAN+U": true}, "notes_on_the_results": {"notes": ["4f levels: our DFT code calculated the crystal again in r²SCAN+U, with U − J = 5 eV on Ho's 4f electrons, which are in the valence, without spin–orbit coupling and without moving an atom. It started Ho as Ho³⁺, 4f¹⁰, with all 4f spins parallel.", "The ground state's U of 2.3 eV on Co is kept, and those electrons began in the ground state's orbitals, with no new search of their states.", "The shell keeps that count. Its empty orbitals take 0.04 electrons more, by mixing with the neighbours' states.", "The highest filled 4f level is centred 2.4 eV below the top of the filled states that are less than half 4f, and the lowest empty one 5.4 eV above that top. This method tends to put a trivalent ion's 4f levels too low against an anion's states. At U = 5 eV, measured gaps put that error at 1.5 to 2.5 eV for the empty levels of four oxides. Filled levels seem at least as far off, and the error may be different beside other anions. The filled level here may really lie above the anion's states.", "Band gap with the 4f electrons: 1.92 eV, from states that are 2% 4f to states that are 0% 4f.", "The spin moment on Ho is 3.95 μB, and the net spin moment 4.00 μB per formula unit. By Hund's rules the free ion has an orbital moment too, which is left out here, and which adds to the spin, for J = 8 and gJ = 10.00 μB."]}, "run_times": {"this_calculation": ["Our DFT code, r²SCAN+U ground state, after a search of 4f occupations in PBEsol+U (20 atoms, 36 k-points, spin-polarised): 3.8 min on 16 vCPUs (AMD EPYC)."]}}